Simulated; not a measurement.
{"formula": "Nb14WGe", "space_group": "Cmmm", "property": "optical response and colour of a metal", "method": {"name": "r²SCAN", "program": "dft", "known_error": "In our tests on 21 metals, its reflectance near 633 nm missed the measured one by 4 percentage points in the median, but by 19 to 28 in copper, TiN and AuAl₂, and in an earlier test by 38 in VN."}, "notes": ["The spectrum is that of independent particles, without local fields or spin–orbit coupling. The free electrons' damping isn't calculated, but taken as 0.1 eV. The transitions between bands are smeared by 0.1 eV, and their lifetimes, which would smooth peaks and dips, are left out.", "A reflectance is a flat surface's at normal incidence, and the colour is that of its mirror reflection in daylight. They and ε are means over polarisations. The film is free-standing and has that mean ε, and the sunlight is AM1.5G. The sphere is far smaller than the wavelength, and a value for a range is a mean over photon energy.", "The lowest plasmon is taken as the first energy at which ε₁ rises through zero with an ε₂ under 2, or under 5 if that zero is sharp. The strongest peak of energy loss can lie far higher. Over 8 eV ε₁ often grazes zero, so the plasmon can be many eV wide, and another zero could have counted. Its energy hasn't been tested against measurement."], "structure": {"cell": {"a": 6.621, "b": 9.143, "c": 9.329}, "sites": [["Nb", "2a", 0, 0, 0], ["Nb", "2b", 0.5, 0, 0], ["Nb", "4e", 0.25, 0.25, 0], ["Nb", "4f", 0.25, 0.25, 0.5], ["Nb", "8n", 0, 0.2464, 0.2549], ["Nb", "8o", 0.2579, 0, 0.2558], ["W", "2c", 0.5, 0, 0.5], ["Ge", "2d", 0, 0, 0.5]], "relaxed_in": "r²SCAN", "starting_structure": "a calculated one from the Alexandria database"}, "values": {"unscreened_plasma_energy_of_free_electrons_eV": 4.97, "least_unscreened_plasma_energy_over_polarisations_eV": 4.06, "polarisation_of_plasmon_and_onset": "along a", "lowest_plasmon_eV": 21.39, "interband_onset_eV": null, "reflectance_percent": {"450 nm": 54, "550 nm": 59, "633 nm": 62, "650 nm": 62}, "permittivity_at_633_nm": {"ε1": -5.9, "ε2": 24}, "interband_ε2": {"0.5 eV": 138, "0.75 eV": 71, "1 eV": 46, "1.25 eV": 34, "1.5 eV": 29, "2 eV": 23, "3 eV": 19, "5 eV": 17}, "plasmonic_quality_−ε1/ε2_at_633_nm": 0.24, "colour_CIELAB": {"L*": 81, "a*": 0, "b*": 4, "C*": 4}, "sunlight_absorbed_by_an_opaque_piece_percent": 33, "daylight_through_a_10_nm_film_percent": 19, "width_of_hyperbolic_range_eV": 0.0, "absorption_of_a_small_sphere_in_water_um2_per_um3": {"400 to 700 nm": 12, "700 to 1350 nm": 3.7}, "mean_interband_ε2_from_800_to_2500_nm": 56}, "ground_state": {"method": "r²SCAN", "program": "dft", "energy_above_hull_meV_per_atom": 40, "magnetic_order": "none"}, "notes_on_the_results": {"notes": ["The free electrons' plasma energy is 4.97 eV (6.1 along a, 4.5 along b and 4.1 along c). The plasmon is given for light polarised along a, where the crystal conducts best. That polarisation's ε₁ first rises through zero at 3.95 eV, but with an ε₂ of 17 that is too damped to count as a plasmon. The lowest zero that is sharp, or has little loss, is the plasmon at 21.39 eV.", "Up to 8 eV, the mean ε₂ of the transitions between bands has a local peak of 21 at 4.6 eV. For light polarised along a, the ε₂ of the transitions between bands is already over 1 at 0.3 eV, the lowest energy that is looked at, so no onset is given. A clear window, in which it stays under 1 just above the plasmon, is looked for only where the plasmon lies under 5 eV.", "The absorption of a small sphere of it in water has no strong, clear peak between 0.5 and 5 eV, but rises to 29 μm² per μm³ by 5 eV. The sphere's plasmon needs ε₁ near −3.5 and a small ε₂.", "From 3.65 eV to 3.95 eV, ε₁ is negative for one polarisation and positive for another, and that is the widest of several such stretches. But to count as hyperbolic it has to be larger in size than ε₂ in both, and no such range is 0.05 eV wide. Within that stretch it comes nearest at 3.82 eV, where ε is −0.25 + 17i along a, −0.66 + 17i along b and 0.64 + 17i along c."]}, "run_times": {"this_property": ["r²SCAN single point with independent-particle optics (16 atoms, 240 k-points, 120-point k-mesh for the optics, 267 bands, k·p interpolation between the k-points): 2.4 min on 16 vCPUs (Intel Xeon)."]}}